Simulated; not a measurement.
{"material": "amorphous As₂₀In₁₈Se₆₂", "nominal_atomic_percent": {"As": 20.0, "In": 18.0, "Se": 62.0}, "how_its_cells_were_made": "A learned potential (a NEP) cooled 6 melts of about 100 atoms (starting temperature 1200 K) at 0.7 to 2.1 K/ps, under 0.3 GPa, and another, PET-MAD, annealed them. VASP, in r²SCAN+rVV10 without spin, then relaxed each glass's atoms and volume at 0 K. The melts were cooled under a load, which was chosen to bring six trial glasses near their measured densities. So fast a quench leaves more disorder than a real glass has, and the composition may really crystallise or unmix.", "cell": "Number 6 of 6. One cell's values scatter about the glass's.", "atoms_in_the_cell": {"As": 20, "In": 18, "Se": 62}, "structure": {"method": "A learned potential's quench, last relaxed in r²SCAN+rVV10 by our DFT code.", "cubic_cell_side_angstrom": 14.272, "positions_angstrom": {"As": [[1.5, 14.19, 3.37], [7.06, 6.69, 12.46], [10.93, 3.16, 1.45], [4.15, 8.27, 12.65], [10.8, 0.68, 6.91], [5.52, 3.22, 12.64], [7.34, 5.51, 2.76], [10.05, 7.5, 9.56], [11.71, 1.73, 10.0], [7.36, 13.5, 6.26], [1.38, 6.62, 2.13], [13.87, 7.04, 9.83], [14.27, 3.11, 2.88], [4.03, 11.83, 3.26], [13.79, 7.81, 3.3], [2.86, 13.98, 0.37], [13.25, 12.31, 11.19], [2.19, 11.61, 10.39], [3.28, 1.73, 3.4], [10.32, 11.33, 13.09]], "In": [[1.11, 6.17, 6.26], [8.27, 6.38, 6.26], [7.18, 2.85, 5.02], [6.73, 9.94, 1.28], [8.6, 10.31, 7.8], [10.21, 9.11, 2.47], [14.0, 9.74, 0.31], [7.16, 10.27, 11.38], [2.9, 12.88, 6.67], [2.8, 2.37, 7.69], [9.24, 2.6, 12.75], [4.56, 5.39, 5.33], [2.35, 0.72, 11.43], [12.79, 13.21, 5.19], [1.15, 3.87, 10.58], [11.9, 7.81, 6.41], [13.58, 1.91, 13.34], [2.57, 9.31, 7.83]], "Se": [[10.94, 12.96, 11.42], [9.57, 2.76, 10.21], [12.33, 7.87, 1.33], [1.86, 2.78, 12.98], [11.06, 0.82, 4.6], [10.49, 11.69, 2.41], [4.62, 0.66, 1.69], [4.7, 11.05, 7.69], [10.53, 5.9, 7.72], [7.93, 12.28, 1.33], [9.48, 9.3, 12.11], [13.94, 0.82, 2.11], [5.33, 10.36, 13.31], [2.78, 11.61, 1.07], [8.37, 7.99, 1.11], [11.79, 12.95, 7.61], [0.36, 11.45, 2.16], [12.97, 5.94, 4.53], [8.65, 11.65, 5.56], [2.01, 8.37, 0.63], [0.84, 6.27, 11.7], [5.15, 9.75, 3.29], [9.88, 8.54, 4.97], [11.79, 6.74, 11.01], [0.17, 13.69, 12.81], [5.5, 3.86, 3.18], [6.44, 4.31, 7.02], [0.71, 0.3, 5.6], [8.6, 0.79, 7.74], [0.15, 8.65, 6.48], [6.97, 1.5, 13.35], [7.82, 11.99, 9.63], [6.47, 7.12, 4.32], [2.26, 3.81, 5.63], [7.34, 0.43, 4.2], [9.11, 4.56, 4.19], [5.22, 6.48, 13.98], [3.45, 6.84, 7.47], [5.71, 7.93, 10.73], [1.01, 1.28, 9.26], [13.19, 4.08, 0.92], [7.05, 4.57, 11.34], [2.22, 9.23, 10.46], [12.07, 2.54, 7.72], [4.78, 2.15, 10.52], [4.44, 0.66, 6.74], [3.76, 4.07, 9.56], [8.24, 12.62, 13.27], [4.51, 12.03, 9.82], [4.13, 13.6, 12.66], [9.73, 4.64, 0.05], [14.08, 5.03, 8.41], [13.1, 10.11, 12.19], [7.16, 8.18, 7.84], [2.41, 11.08, 4.82], [12.57, 11.1, 3.7], [2.68, 7.1, 4.05], [11.06, 9.46, 8.57], [12.76, 3.42, 11.33], [2.21, 3.41, 2.03], [11.05, 1.2, 14.24], [1.11, 11.76, 8.25]]}}, "density": {"method": "The volume that VASP's r²SCAN+rVV10 gave after the learned potential's quench.", "known_error": "It was about 4% under the measured density in 32 chalcogenide glasses and films.", "g_per_cm3": 4.83}, "thermal_conductivity": {"method": "Calculated by the harmonic theory of Allen and Feldman, in r²SCAN+rVV10 without spin, by our plane-wave PAW DFT code. That relaxed the cell's atoms again at its volume, to 0.003 eV/Å, and found its force constants by perturbation theory, at 300 eV and Γ. They were interpolated to 4×4×4 wavevectors. The long-ranged forces of the Born charges are left out in this cell, where the filled and empty levels at that k-point, which may be a defect's, lie within 0.5 eV, and the levels there are smeared by 0.05 eV. A mode's diffusivity sums its couplings to the others by the heat flux, and we gave that sum's delta function a Gaussian's standard deviation of 0.38 meV, which is four spacings of the lower half of the modes. The modes have Bose–Einstein statistics, and the structure is frozen at every temperature. Anharmonicity, the long free paths of sound waves, any electrons' heat and a film's interfaces are left out.", "known_error": "It usually reads low, and it failed its check on changes. For about 35 chalcogenide glasses and films at room temperature, it gave a median of about 0.75 of the measured value, and 0.6 to 1.15 for eight in ten. Most bulk selenides read about 0.7, as did Ge₂Sb₂Te₅, the best-measured film, while one laboratory's films and two Te-rich glasses mostly read high. It followed the changes among bulk Ge–Ga–Se glasses, but among like tellurides it did worse than assuming none. Other temperatures are unchecked, and many such glasses soften or crystallise below 600 K.", "at_300_k_w_per_m_k": 0.152, "along_x_y_and_z_at_300_k_w_per_m_k": [0.167, 0.144, 0.146], "by_temperature_w_per_m_k": {"100 K": 0.138, "150 K": 0.146, "200 K": 0.15, "250 K": 0.151, "300 K": 0.152, "400 K": 0.153, "500 K": 0.154, "600 K": 0.154}}, "notes_on_the_results": {"remarks": ["3 of the 6 melts showed Bragg peaks at first, and ended amorphous only when cooled again, faster."]}, "run_times": ["r²SCAN+rVV10 relaxation, perturbation theory and Allen–Feldman sums in our DFT code (100 atoms): 932 s on 16 vCPUs (AMD EPYC)."]}